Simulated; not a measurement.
{"formula": "Pd4Cu5Sb", "space_group": "P-1", "property": "relaxed structure and formation energy", "method": {"name": "r²SCAN", "program": "dft", "known_error": "On alloys and other crystals with few anions or none in our tests, it missed measured formation enthalpies by 0.05 eV per atom and volumes by 1.5% on average. Its competing phases and elements may have used any of our builds. Put on one zero, their energies agreed within 0.13 meV per atom in nine of ten, but about one magnetic run in fifty ended in another state."}, "notes": ["A learned potential took the relaxation's first steps, and DFT finished it. No distortion of lower symmetry was looked for, except any that an order of spins or orbitals brings, so the crystal may be unstable against one.", "The values with spin–orbit coupling rest on a further run, with no atom moved. All the others leave it out.", "The hull is built from a list of measured and predicted phases of these elements, in the same method. Most of those were relaxed by a learned potential and then loosely by DFT, which in a few left the potential's cell as it was.", "In our tests the cohesive energies of 22 transition metals missed by 0.4 eV per atom on average, and a compound carries its elements' errors in proportion.", "The states at the Fermi level are averaged over about 0.1 eV.", "A label such as Pd1 counts that element's sites, in the structure's order.", "The formation energy is relative to fcc Pd (ferromagnetic in r²SCAN, unlike the real metal; the moments lower that metal by about 10 meV per Pd atom), fcc Cu and rhombohedral Sb.", "Our list of phases has no other structure of this formula, so none was compared."], "structure": {"cell": {"a": 4.55, "b": 5.397, "c": 6.134, "alpha": 76.42, "beta": 74.17, "gamma": 76.66}, "sites": [["Pd", "2i", 0.1911, 0.8032, 0.6072], ["Pd", "2i", 0.3855, 0.6112, 0.2021], ["Cu", "1a", 0, 0, 0], ["Cu", "2i", 0.2127, 0.2897, 0.5907], ["Cu", "2i", 0.4149, 0.085, 0.204], ["Sb", "1c", 0, 0.5, 0]], "relaxed_in": "r²SCAN", "before_relaxation": {"source": "a calculated one from the Alexandria database", "space_group": "P-1", "cell": {"a": 4.6, "b": 5.479, "c": 6.186, "alpha": 76.45, "beta": 74.34, "gamma": 76.66}, "sites": [["Pd", "2i", 0.1909, 0.8025, 0.6071], ["Pd", "2i", 0.3862, 0.6103, 0.2022], ["Cu", "1a", 0, 0, 0], ["Cu", "2i", 0.2124, 0.2895, 0.5901], ["Cu", "2i", 0.4156, 0.0842, 0.2026], ["Sb", "1c", 0, 0.5, 0]]}}, "values": {"formation_energy_eV_per_atom": -0.175, "energy_above_hull_meV_per_atom": 44, "cohesive_energy_eV_per_atom": 4.02, "band_gap_eV": 0.0, "states_at_fermi_level_per_eV_per_atom": 0.28, "unenhanced_sommerfeld_coefficient_mJ_per_K2_per_mol_of_atoms": 0.67, "density_g_per_cm3": 10.37, "volume_Å3_per_atom": 13.86, "magnetic_order": "none", "formation_energy_with_spin_orbit_eV_per_atom": -0.171, "band_gap_with_spin_orbit_eV": 0.0, "states_at_fermi_level_with_spin_orbit_per_eV_per_atom": 0.29, "dimensions_of_bonding": 3, "is_polar": false, "nearest_neighbours_Å": {"Pd–Cu": 2.59, "Cu–Cu": 2.6, "Pd–Sb": 2.63}, "neighbours": {"Pd1": "8 Cu at 2.62 to 2.77 Å, 1 Sb at 2.63 Å and 3 Pd (1 at 2.74, 1 at 2.76 and 1 at 2.84 Å) [cuboctahedron]", "Pd2": "7 Cu at 2.59 to 2.81 Å, 2 Sb at 2.64 and 2.72 Å and 3 Pd (1 at 2.76 and 2 at 2.84 Å) [cuboctahedron]", "Cu1": "6 Cu (2 at 2.60, 2 at 2.69 and 2 at 2.70 Å), 2 Sb at 2.70 Å and 4 Pd (2 at 2.70 and 2 at 2.71 Å) [cuboctahedron]", "Cu2": "7 Pd at 2.63 to 2.77 Å, 4 Cu at 2.63 to 2.85 Å and 1 Sb at 2.83 Å [cuboctahedron]", "Cu3": "6 Pd at 2.59 to 2.81 Å, 5 Cu at 2.60 to 2.72 Å and 1 Sb at 2.86 Å [cuboctahedron]", "Sb": "6 Pd (2 at 2.63, 2 at 2.64 and 2 at 2.72 Å) and 6 Cu (2 at 2.70, 2 at 2.83 and 2 at 2.86 Å) [cuboctahedron]"}, "lowest_mixture_of_other_formulas": [{"formula": "PdCu3", "space_group": "P4/mmm", "share_of_atoms": 0.533, "formation_energy_eV_per_atom": -0.102, "structure_is_from": "the Materials Project"}, {"formula": "Pd8Sb3", "space_group": "R-3c", "share_of_atoms": 0.367, "formation_energy_eV_per_atom": -0.45, "structure_is_from": "the Materials Project"}, {"formula": "Cu", "share_of_atoms": 0.1}], "energy_above_that_mixture_meV_per_atom": 44}, "notes_on_the_results": {"notes": ["The relaxed crystal is itself among the listed phases, one from Alexandria.", "No lower state came from starting with parallel spins.", "Its electrons could fill whole bands, but these overlap the next by at least 1.40 eV."]}, "run_times": {"relaxation_and_ground_state": ["The learned potential PET-MAD, first guess at the structure, which DFT may not use (10 atoms): 14 s on 4 vCPUs (Intel Xeon).", "r²SCAN single point, 5 runs (10 atoms): from 13 s (72 k-points, spin-polarised) to 60 s (616 k-points) on 4 vCPUs, summing to 3.0 min.", "r²SCAN relaxation (10 atoms, 288 k-points, 5 steps): 4 s on one H100 GPU.", "r²SCAN relaxation (10 atoms, 616 k-points, 4 steps): 38 s on 16 vCPUs (Intel Xeon 6975P-C).", "r²SCAN single point with band energies (10 atoms, 360 k-points, bands at 799 k-points): 17 s on 16 vCPUs (AMD EPYC).", "r²SCAN single point with density of states (10 atoms, 140 k-points, 1,120-point k-mesh for the density of states): 73 s on 4 vCPUs (Intel Xeon Platinum 8488C).", "r²SCAN+SOC single point with density of states (10 atoms, 140 k-points, 1,120-point k-mesh for the density of states): 82 s on 16 vCPUs (AMD EPYC).", "Together these used 54 vCPU-minutes and 4 s of an H100."]}}